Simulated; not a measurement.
{"formula": "C8H8O3S", "space_group": "P2_1/c", "property": "refractive index and optical absorption", "method": {"name": "r²SCAN+rVV10 by independent particles, moved to HSE06's gap, without excitons, local fields, phonons or spin–orbit coupling", "program": "dft", "known_error": "In our tests on three crystals of molecules or rare-gas atoms the refractive index was 6 to 9% too high, partly because their relaxed cells are denser than the measured ones."}, "notes": ["Local fields, which are strong in a molecule or a molecular ion, would lower the index most along its bonds, and can halve the birefringence, though they hardly changed a carbonate's.", "The onsets rest on HSE06's gap, which is too narrow in such crystals, and leave out excitons, which lower a real edge and so take back much of that error, or reverse it. In our two tests, that gap lay 0.3 and 0.4 eV above the measured edge of absorption.", "Coordinates of k are in the reciprocal axes of the conventional cell.", "The remaining notes are on the crystal's structure and ground state.", "In a crystal of molecules, the gap in r²SCAN+rVV10 was typically 35 to 45% narrower than by G₀W₀ in our tests."], "values": {"refractive_index_at_long_wavelengths": 1.76, "electronic_permittivity": 3.11, "refractive_index_at_589_nm": 1.81, "refractive_index_at_589_nm_by_polarisation": {"along b": 1.66, "at 44° from a": 1.84, "at 43° from c": 1.91}, "birefringence_at_long_wavelengths": 0.217, "birefringence_at_589_nm": 0.25, "abbe_number": 23, "onset_of_direct_absorption_at_1_per_μm_eV": 4.17, "onset_above_band_gap_eV": 0.05, "onset_of_direct_absorption_at_10_per_μm_eV": 4.51, "direct_absorption_at_589_nm_per_μm": 0, "efficiency_of_an_ideal_solar_cell_0.5_μm_thick_by_direct_absorption_percent": 0.0}, "structure": {"cell": {"a": 6.041, "b": 7.674, "c": 16.482, "beta": 89.13}, "sites": [["C", "4e", 0.0862, 0.2265, 0.3971], ["C", "4e", 0.0978, 0.1918, 0.0379], ["C", "4e", 0.1144, 0.7416, 0.9491], ["C", "4e", 0.1253, 0.659, 0.0886], ["C", "4e", 0.1979, 0.1981, 0.9608], ["C", "4e", 0.2134, 0.1131, 0.1067], ["C", "4e", 0.2279, 0.6664, 0.0127], ["C", "4e", 0.3553, 0.7375, 0.2299], ["H", "4e", 0.1154, 0.1063, 0.164], ["H", "4e", 0.1608, 0.2188, 0.337], ["H", "4e", 0.1915, 0.7475, 0.8894], ["H", "4e", 0.2097, 0.6912, 0.7514], ["H", "4e", 0.3606, 0.1411, 0.9521], ["H", "4e", 0.3921, 0.6138, 0.003], ["H", "4e", 0.4444, 0.6809, 0.2806], ["H", "4e", 0.4617, 0.6774, 0.6935], ["O", "4e", 0.1141, 0.0423, 0.7173], ["O", "4e", 0.4023, 0.0584, 0.1031], ["O", "4e", 0.4637, 0.0244, 0.6359], ["S", "4e", 0.2699, 0.5612, 0.1697]], "relaxed_in": "r²SCAN+rVV10", "starting_structure": "a measured one from the Crystallography Open Database"}, "ground_state": {"method": "r²SCAN+rVV10", "program": "dft", "energy_above_hull_meV_per_atom": 238, "magnetic_order": "none"}, "notes_on_the_results": {"notes": ["Every transition is moved up by 1.04 eV, which makes the least direct gap 4.13 eV, as in HSE06. That is also its band gap, to within 0.02 eV.", "The transition across r²SCAN+rVV10's least direct gap, at the zone-boundary point k = (0.5, 0, 0), is weak: its Kane energy 2|p|²/m is 0.04 eV, as a mean over polarisations. That is summed over the 2 transitions within about 0.03 eV of the lowest. The first transition at that point whose mean Kane energy is 1 eV or more lies 0.71 eV higher.", "Some polarisation reaches 1 per μm at 4.15 eV, and at 4.40 eV all of them do, a spread of 0.26 eV. The first polarisation lies at 25° from a and the last along b, 90° apart. In between, the strongest absorption falls back to 1.6 per μm, at 4.25 eV.", "Up to 11 eV, the mean ε₂, smoothed by 0.1 eV, has peaks of 4.1 at 5.1 eV and 2.8 at 6.5 eV.", "The remaining notes are on the crystal's structure and ground state.", "Its volume ends 7% smaller than in the measured structure from which it began. The calculation leaves out thermal and zero-point expansion."]}, "run_times": {"this_property": ["HSE06 single point with band energies (80 atoms, 8 k-points, bands at 5 k-points): 32 s on 32 vCPUs (Intel Xeon).", "r²SCAN+rVV10 single point with independent-particle optics (80 atoms, 24 k-points, 12-point k-mesh for the optics, 316 bands, k·p interpolation between the k-points): 37 s on 16 vCPUs (AMD EPYC).", "r²SCAN+rVV10 single point with independent-particle optics (80 atoms, 24 k-points, 1 k-point for the optics, 111 empty bands): 38 s on 16 vCPUs (AMD EPYC).", "Together these used 37 vCPU-minutes."]}}